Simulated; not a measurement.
{"formula": "C22H40N10O8", "space_group": "P-1", "property": "spin–orbit splittings at the band edges", "method": {"name": "r²SCAN with spin–orbit coupling", "program": "dft", "known_error": "In our tests on 11 semiconductors with no atom heavier than tellurium, r²SCAN's split-off energies were typically 5% under the measured ones (in Carrier and Wei, arXiv:cond-mat/0403409), while its gaps are usually too narrow, and its spin splittings have had only one test against measurement (Sakano et al., arXiv:1205.3005)."}, "notes": ["The bands, and so the gap, were made self-consistent with spin–orbit coupling, with no atom moved.", "The crystal has an inversion, which with time reversal keeps every level twofold, so no band's spins are split.", "Coordinates of k are in the reciprocal axes of the conventional cell.", "The remaining notes are on the crystal's structure and ground state.", "In a crystal of molecules, the gap in r²SCAN+rVV10 was typically 35 to 45% narrower than by G₀W₀ in our tests."], "structure": {"cell": {"a": 6.992, "b": 10.692, "c": 10.909, "alpha": 62.63, "beta": 90.14, "gamma": 71.9}, "sites": [["C", "2i", -0.0074, 0.2427, 0.2956], ["C", "2i", 0.0208, 0.6903, 0.8494], ["C", "2i", 0.0579, 0.4321, 0.6994], ["C", "2i", 0.0556, 0.522, 0.5427], ["C", "2i", 0.1545, 0.2637, 0.7571], ["C", "2i", 0.1474, 0.27, 0.0913], ["C", "2i", 0.1771, 0.1366, 0.3815], ["C", "2i", 0.332, 0.1624, 0.1775], ["C", "2i", 0.3461, 0.0961, 0.3229], ["C", "2i", 0.4207, 0.8035, 0.985], ["C", "2i", 0.4671, 0.5617, 0.1659], ["H", "2i", 0.0178, 0.3584, 0.4903], ["H", "2i", 0.0463, 0.862, 0.2876], ["H", "2i", 0.0821, 0.9784, 0.324], ["H", "2i", 0.0968, 0.5426, 0.2773], ["H", "2i", 0.1389, 0.7278, 0.6577], ["H", "2i", 0.1446, 0.4642, 0.7564], ["H", "2i", 0.1637, 0.6072, 0.9173], ["H", "2i", 0.135, 0.3203, -0.0212], ["H", "2i", 0.212, 0.5065, 0.5219], ["H", "2i", 0.1861, 0.0849, 0.4943], ["H", "2i", 0.1806, 0.823, 0.0895], ["H", "2i", 0.1987, 0.9917, 0.962], ["H", "2i", 0.3462, 0.7631, 0.4534], ["H", "2i", 0.4194, 1.0039, 0.8246], ["H", "2i", 0.4287, 0.2709, 0.5682], ["H", "2i", 0.4581, 0.3529, 0.2877], ["H", "2i", 0.4671, 0.5034, 0.3694], ["H", "2i", 0.463, 0.405, 0.1087], ["H", "2i", 0.4891, 0.0111, 0.3888], ["H", "2i", 0.4981, 0.325, 0.7335], ["O", "2i", 0.0565, 0.1819, 0.8297], ["O", "2i", 0.0959, 0.874, 0.364], ["O", "2i", 0.3288, 0.2106, 0.7318], ["O", "2i", 0.4871, 0.702, 0.5043], ["N", "2i", 0.2665, 0.8778, 0.0255], ["N", "2i", 0.4573, 0.4303, 0.1886], ["N", "2i", 0.4555, 0.5912, 0.2729], ["N", "2i", 0.4958, 0.889, 0.8761], ["N", "2i", 0.4945, 0.6543, 0.0385]], "relaxed_in": "r²SCAN+rVV10", "starting_structure": "a measured one from the Crystallography Open Database"}, "values": {"r²SCAN_gap_without_the_coupling_eV": 4.11, "r²SCAN_gap_with_the_coupling_eV": 4.11, "valence_top_at": "near k = (0.08, 0.17, −0.17)", "conduction_bottom_at": "zone-boundary point k = (0, 0, 0.5)", "valence_spin_splitting_meV": 0, "valence_spin_splitting_coefficient_α_eV_Å": 0, "conduction_spin_splitting_meV": 0, "conduction_spin_splitting_coefficient_α_eV_Å": 0}, "ground_state": {"method": "r²SCAN+rVV10", "program": "dft", "energy_above_hull_meV_per_atom": 104, "magnetic_order": "none"}, "notes_on_the_results": {"notes": ["Without the coupling, the conduction edge at the zone-boundary point k = (0, 0, 0.5) has three levels within 287 meV. With it, the second pair of levels there lies 165 meV higher than the first, and the third 287 meV higher. The closest fit to one threefold level has a split-off energy of under 1 meV. That doesn't count as a value, since unrelated levels can fit so small an energy by chance.", "Without the coupling, the valence edge isn't a threefold level that lies clear of the other bands, so it gets no split-off energy.", "The remaining notes are on the crystal's structure and ground state.", "Its volume ends 5% smaller than in the measured structure from which it began. The calculation leaves out thermal and zero-point expansion."]}, "run_times": {"this_property": ["r²SCAN single point, 2 runs (80 atoms): 9 s (24 k-points) and 27 s (72 k-points) on 16 vCPUs.", "r²SCAN single point with band energies, 2 runs (80 atoms, 24 k-points): 25 s (bands at 65 k-points) and 47 s (bands at 30 k-points) on 16 vCPUs (Intel Xeon).", "r²SCAN+SOC single point with band energies (80 atoms, 24 k-points, with a search for the band edges over many further k-points): 59 s on 16 vCPUs (Intel Xeon).", "Together these used 45 vCPU-minutes."]}}